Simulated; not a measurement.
{"formula": "Sr2AgIn6", "space_group": "P-3m1", "property": "plasma frequency and Fermi velocity", "method": {"name": "r²SCAN", "program": "The DFT code and BoltzTraP2 26.3.1", "known_error": "In our tests on 28 metals, its plasma frequencies missed the measured ones by 13% in the median and were mostly too high, most of all in the magnets Fe and FeSn, at 1.7 and 2.6 times the measured."}, "notes": ["BoltzTraP2 interpolated the bands from 1943 irreducible k-points. The sums over the Fermi surface are at 300 K, without spin–orbit coupling. The plasma frequency is Drude's, unscreened. All electrons are taken to have one mean free path λ, which isn't calculated. Correlations that make electrons heavier are left out."], "structure": {"cell": {"a": 6.565, "c": 6.556}, "sites": [["Sr", "2d", "1/3", "2/3", 0.1419], ["Ag", "1a", 0, 0, 0], ["In", "6i", 0.1731, 0.8269, 0.6756]], "relaxed_in": "r²SCAN", "starting_structure": "a calculated one from the Alexandria database"}, "values": {"plasma_frequency_eV": 4.9, "rms_fermi_velocity_1e5_m_per_s": 7.49, "resistivity_times_mean_free_path_1e-16_ohm_m2": 15.9, "lowest_plasma_frequency_eV": 4.19, "highest_plasma_frequency_eV": 5.21, "resistivity_times_mean_free_path_along_best_axis_1e-16_ohm_m2": 14.5, "resistivity_times_mean_free_path_along_worst_axis_1e-16_ohm_m2": 19.7}, "ground_state": {"method": "r²SCAN", "program": "dft", "energy_above_hull_meV_per_atom": 44, "magnetic_order": "none"}, "notes_on_the_results": {"notes": ["The plasma frequency is 5.21 eV in the ab plane and 4.19 along c, with a root mean square of 4.90. On their own k-mesh, these sums have 0.44 states per eV and atom at the Fermi level.", "The resistivity times λ is 14.5 × 10⁻¹⁶ Ω m² in the ab plane and 19.7 along c, with a harmonic mean of 15.9."]}, "run_times": {"this_property": ["r²SCAN single point with band energies (9 atoms, 180 k-points, bands at 42 k-points): 16 s on 4 vCPUs (AMD EPYC).", "r²SCAN single point with band energies, 8 runs (9 atoms, 180 k-points): from 9 s (bands at 116 k-points) to 38 s (bands at 1,943 k-points) on 16 vCPUs (AMD EPYC), summing to 2.4 min.", "BoltzTraP2, band interpolation and Boltzmann transport, 5 runs (9 atoms, 6 bands): from 7 s (42 irreducible k-points) to 28 s (1,943 irreducible k-points) on 4 vCPUs (Intel Xeon), summing to 63 s.", "Together these used 43 vCPU-minutes."]}}